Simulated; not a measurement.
{"series": "Capture at the levels of C_N–Zn_Al in wurtzite AlN", "what_changes": "the charge", "about": "These values are gathered from the members' own records, and the series may have further members that aren't given here. A pair of members is compared in the methods that have both. The methods disagree on it if two put it in opposite orders, each by more than any stated margin, and it's otherwise too close to tell if one is within that margin. Signs are counted likewise. A percentage is null where the mean size is within the margin. Agreement between methods doesn't show that they're right.", "quantities": [{"quantity": "the level above the valence band, in eV", "methods_and_checks": ["DFT, in supercells of 120 to 224 sites, with the screened hybrid HSE06, r²SCAN with 1/ε∞ of exact exchange (DD-r²SCAN), the middle-range hybrid HISS and plain r²SCAN. Each has its own band edges and its own curves, along the line between the two charges' minima. A small v is a vacancy. HSE06's levels passed their lab check, missing 55 measured ones, mostly in Si, Ge and GaN, by 0.13 eV on average (10% of the gap), while HISS's and r²SCAN's failed it. HSE06's differences within a host missed by 0.14 eV, nearly their own mean size, its only three in oxides were about 0.4 eV too shallow, and no gate oxide or silicon nitride was checked."], "members": [{"member": "(+3/+2)", "note": "+2 is never the stable charge. Its own record has further notes. In C_N–Zn_Al(+3), Zn has left its site. In C_N–Zn_Al(+2), Zn has left its site.", "HSE06": 1.3, "DD-r²SCAN": 1.81, "HISS": 1.71, "r²SCAN": 0.78}, {"member": "(+1/0)", "note": "+1 is never the stable charge. Its own record has further notes.", "HSE06": 0.54, "DD-r²SCAN": 1.01, "HISS": 0.88, "r²SCAN": 0.24}, {"member": "(0/-1)", "note": "Its own record has further notes.", "HSE06": 1.46, "DD-r²SCAN": 1.81, "HISS": 1.82}, {"member": "(-1/-2)", "note": "Its own record has further notes.", "HSE06": 2.92, "DD-r²SCAN": 3.5, "HISS": 3.45, "r²SCAN": 2.46}]}, {"quantity": "the mean of the two charges' relaxation energies, in eV", "methods_and_checks": ["DFT, in supercells of 120 to 224 sites, with the screened hybrid HSE06, r²SCAN with 1/ε∞ of exact exchange (DD-r²SCAN), the middle-range hybrid HISS and plain r²SCAN. Each has its own band edges and its own curves, along the line between the two charges' minima. A small v is a vacancy. These missed their lab check: 20 in HSE06, mostly in GaN, were too large by 0.17 eV on average (53% of their mean), as an offset and not a factor, though changes within a host were good to 28%."], "members": [{"member": "(+3/+2)", "note": "+2 is never the stable charge. Its own record has further notes. In C_N–Zn_Al(+3), Zn has left its site. In C_N–Zn_Al(+2), Zn has left its site.", "HSE06": 0.81, "DD-r²SCAN": 0.86, "HISS": 0.89, "r²SCAN": 0.77}, {"member": "(+1/0)", "note": "+1 is never the stable charge. Its own record has further notes.", "HSE06": 0.64, "DD-r²SCAN": 0.77, "HISS": 0.88, "r²SCAN": 0.47}, {"member": "(0/-1)", "note": "Its own record has further notes.", "HSE06": 0.62, "DD-r²SCAN": 0.66, "HISS": 0.76, "r²SCAN": 0.49}, {"member": "(-1/-2)", "note": "Its own record has further notes.", "HSE06": 0.75, "HISS": 0.84, "r²SCAN": 0.7}]}, {"quantity": "the classical barrier to capturing a hole, in eV, where the level is in the gap and the curves give one under 2.5", "methods_and_checks": ["DFT, in supercells of 120 to 224 sites, with the screened hybrid HSE06, r²SCAN with 1/ε∞ of exact exchange (DD-r²SCAN), the middle-range hybrid HISS and plain r²SCAN. Each has its own band edges and its own curves, along the line between the two charges' minima. A small v is a vacancy. These missed their lab check: half of 16 in HSE06 were 0.12 to 2.3 eV where the measured activation energy is under 0.09, so a high one doesn't show that the real capture is slow."], "members": [{"member": "(+3/+2)", "note": "+2 is never the stable charge. Its own record has further notes. In C_N–Zn_Al(+3), Zn has left its site. In C_N–Zn_Al(+2), Zn has left its site.", "HSE06": 0.09, "r²SCAN": 0.0}, {"member": "(+1/0)", "note": "+1 is never the stable charge. Its own record has further notes. HISS's rests on an extended curve.", "HSE06": 0.0, "DD-r²SCAN": 0.08, "HISS": 0.01, "r²SCAN": 0.02}, {"member": "(0/-1)", "note": "Its own record has further notes."}, {"member": "(-1/-2)", "note": "Its own record has further notes. HSE06's and r²SCAN's rest on an extended curve."}]}]}